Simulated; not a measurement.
{"formula": "ZrTaCN", "space_group": "R3m", "property": "relaxed structure and formation energy", "method": {"name": "r²SCAN", "program": "dft", "known_error": "On compounds other than oxides and halides in our tests, it missed measured formation enthalpies by 0.06 eV per atom and volumes by 1.6% on average. Its competing phases and elements may have used any of our builds. Put on one zero, their energies agreed within 0.13 meV per atom in nine of ten, but about one magnetic run in fifty ended in another state."}, "notes": ["A learned potential took the relaxation's first steps, and DFT finished it. No distortion of lower symmetry was looked for, except any that an order of spins or orbitals brings, so the crystal may be unstable against one.", "The values with spin–orbit coupling rest on a further run, with no atom moved. All the others leave it out.", "The hull is built from a list of measured and predicted phases of these elements, in the same method. Most of those were relaxed by a learned potential and then loosely by DFT, which in a few left the potential's cell as it was.", "In our tests the cohesive energies of 22 transition metals missed by 0.4 eV per atom on average, and a compound carries its elements' errors in proportion.", "The states at the Fermi level are averaged over about 0.1 eV.", "Our list of phases has no other structure of this formula, so none was compared.", "The relaxed crystal is itself among the listed phases, one from the Materials Project."], "values": {"formation_energy_eV_per_atom": -1.236, "energy_above_hull_meV_per_atom": 84, "cohesive_energy_eV_per_atom": 7.75, "band_gap_eV": 0.0, "states_at_fermi_level_per_eV_per_atom": 0.29, "unenhanced_sommerfeld_coefficient_mJ_per_K2_per_mol_of_atoms": 0.69, "density_g_per_cm3": 10.62, "volume_Å3_per_atom": 11.66, "magnetic_order": "none", "formation_energy_with_spin_orbit_eV_per_atom": -1.232, "band_gap_with_spin_orbit_eV": 0.0, "states_at_fermi_level_with_spin_orbit_per_eV_per_atom": 0.29, "dimensions_of_bonding": 3, "is_polar": true, "nearest_neighbours_Å": {"Ta–C": 2.19, "Ta–N": 2.26, "Zr–C": 2.28}, "neighbours": {"Zr": "3 C at 2.28 Å, 3 N at 2.34 Å, 6 Ta (3 at 3.13 and 3 at 3.30 Å) and 6 Zr at 3.20 Å [ZrC₃N₃ octahedron, angles 86 to 92°]", "Ta": "3 C at 2.19 Å, 3 N at 2.26 Å, 6 Zr (3 at 3.13 and 3 at 3.30 Å) and 6 Ta at 3.20 Å [TaC₃N₃ octahedron]", "C": "3 Ta at 2.19 Å and 3 Zr at 2.28 Å", "N": "3 Ta at 2.26 Å and 3 Zr at 2.34 Å"}, "lowest_mixture_of_other_formulas": [{"formula": "TaC", "space_group": "Fm-3m", "share_of_atoms": 0.5, "formation_energy_eV_per_atom": -0.688, "structure_is_from": "the Materials Project"}, {"formula": "ZrN", "space_group": "P6_3/mmc", "share_of_atoms": 0.5, "formation_energy_eV_per_atom": -1.953, "structure_is_from": "our own calculations"}], "energy_above_that_mixture_meV_per_atom": 84}, "structure": {"cell": {"a": 3.198, "c": 15.795}, "sites": [["Zr", "3a", 0, 0, 0], ["Ta", "3a", 0, 0, 0.4935], ["C", "3a", 0, 0, 0.7519], ["N", "3a", 0, 0, 0.2426]], "relaxed_in": "r²SCAN", "before_relaxation": {"source": "a calculated one from the Materials Project", "space_group": "R3m", "cell": {"a": 3.215, "c": 15.897}, "sites": [["Zr", "3a", 0, 0, 0], ["Ta", "3a", 0, 0, 0.4931], ["C", "3a", 0, 0, 0.7521], ["N", "3a", 0, 0, 0.2416]]}}, "notes_on_the_results": {"notes": ["Through its 3 C and 3 N, Zr shares edges with 6 Zr and 6 Ta, and corners with 6 Ta. Through its 3 C and 3 N, Ta shares edges with 6 Zr and 6 Ta, and corners with 6 Zr.", "The formation energy is relative to ω-Zr (lower in r²SCAN than its usual form), bcc Ta, graphite and N₂ molecules.", "The ZrN in the mixture lies 16 meV per atom below a measured form, which is in space group Fm-3m (COD 1538058).", "No lower state came from starting with parallel spins.", "Its electrons could fill whole bands, but these overlap the next by at least 1.83 eV."]}, "run_times": {"relaxation_and_ground_state": ["The learned potential PET-MAD, first guess at the structure, which DFT may not use (4 atoms): 10 s on 4 vCPUs (AMD EPYC).", "r²SCAN single point, 4 runs (4 atoms): from 7 s (196 k-points, spin-polarised) to 13 s (864 k-points, spin-polarised, light settings) on 4 vCPUs (Intel Xeon), summing to 39 s.", "r²SCAN relaxation (4 atoms, 864 k-points, 6 steps): 16 s on 4 vCPUs (Intel Xeon).", "r²SCAN relaxation (4 atoms, 5,324 k-points, 5 steps): 12 s on 16 vCPUs (Intel Xeon).", "r²SCAN single point with band energies (4 atoms, 864 k-points, bands at 522 k-points): 16 s on 4 vCPUs (Intel Xeon).", "r²SCAN single point with density of states (4 atoms, 2,916 k-points): 26 s on 4 vCPUs (Intel Xeon).", "r²SCAN+SOC single point with density of states (4 atoms, 2,916 k-points): 14 s on 16 vCPUs (Intel Xeon).", "Together these used 14 vCPU-minutes."]}}